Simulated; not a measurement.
{"formula": "SrFe12O19", "space_group": "P6_3/mmc", "property": "the electronic and static permittivities, Born charges and optical vibrations at Γ", "method": {"name": "the dielectric response, starting from the crystal as relaxed in RPBE", "program": "our DFT code", "run_in": "RPBE", "as_run": ["Our DFT code calculated the response to a field and the vibrations at Γ by perturbation theory in RPBE, for the relaxed crystal, in its magnetic order."], "by_quantity": ["birefringence: RPBE, of the electrons alone, at long wavelengths; in size", "refractive index: RPBE, of the electrons alone, at long wavelengths"], "in_general": "Perturbation theory gives the electronic permittivity and, except in most magnets, the Born charges. Where it can't take the ground state's functional, another stands in. Harmonic vibrations give the ions' part. Against measurements, r²SCAN's electronic permittivity was typically 5% off (HSE06's 2%), at worst 31% high or 66% low, and the top frequency 3%. Across 120 crystals, r²SCAN's static permittivity was typically 4% off below 20, and 21% above. Our DFT code gives the electrons' response and force constants. A repeat uses VASP. Our own scripts take slopes where runs give only forces or Berry phases, impose symmetry and sum rules, find the modes, and apply Gonze and Lee's formulas.", "caveats": ["In our tests r²SCAN's ε∞ was 7% above measurement in GaAs, but 29% in Cu₂O, whose band edge has d states."]}, "notes": ["Our DFT code calculated the response to a field and the vibrations at Γ by perturbation theory in RPBE, for the relaxed crystal, in its magnetic order."], "caution": "Some of these results are doubtful; see the notes after them.", "values": {"electronic_permittivity": 15.55, "static_permittivity": null, "refractive_index": 3.944, "birefringence": 0.466, "lowest_optical_vibration_at_Γ_in_cm⁻¹": -53, "highest_vibration_at_Γ_without_the_longitudinal_shift_in_cm⁻¹": 599, "highest_vibration_at_Γ_with_the_longitudinal_shift_in_cm⁻¹": 599}, "structure": {"cell": {"a": 5.933, "c": 23.461}, "sites": [["Sr", "2c", "1/3", "2/3", 0.25], ["Fe", "2a", 0, 0, 0], ["Fe", "2b", 0, 0, 0.25], ["Fe", "4f", "1/3", "2/3", 0.5259], ["Fe", "4f", "1/3", "2/3", 0.6904], ["Fe", "12k", 0.1694, 0.3388, 0.1089], ["O", "4e", 0, 0, 0.1513], ["O", "4f", "1/3", "2/3", 0.0556], ["O", "6h", 0.8185, 0.637, 0.25], ["O", "12k", 0.1589, 0.3178, 0.552], ["O", "12k", 0.4982, 0.9964, 0.1519]], "relaxed_in": "RPBE", "starting_structure": "a measured one from the Crystallography Open Database"}, "notes_on_the_results": {"notes": ["Electronic permittivity ε∞, with the ions held: 16.75 in the plane of a and b and 13.15 along c, with a mean of 15.55. Well below the gap and above the vibrations, the mean gives a refractive index of 3.944, and the birefringence is 0.466, with the lower index for a field along c. In RPBE, whose gaps are usually too narrow, the least direct gap is only 0.47 eV, so the index and the figures that follow from it may be too large. In our tests r²SCAN's ε∞ was 7% above measurement in GaAs, but 29% in Cu₂O, whose band edge has d states.", "Born charges in e, as means over directions, with their range over an element's sites: Sr +2.75, Fe +3.14 to +5.08, O −3.20 to −2.30.", "The static permittivity is too unsure to count as a result. A vibration at Γ is imaginary, at 53i cm⁻¹, so in RPBE the crystal would distort, unless zero-point motion or heat holds it. The ions' response holds only at a minimum. Moving the atoms along the vibration at 53i cm⁻¹ would lower the space group to P6_3mc. From the electrons and the real vibrations alone, the static permittivity would be 47.1 in the plane of a and b and 38.7 along c, with a mean of 44.3.", "Optical vibrations at Γ, without the longitudinal shift, run from 53i to 599 cm⁻¹, and number 189. Other imaginary ones lie at 40i cm⁻¹. The lowest one's kinetic energy is 90% Fe, and the highest one's 98% O. With the field that a long polar wave brings, the polar vibrations reach 575 cm⁻¹ at most, so the highest frequency is still the 599 of one that isn't polar.", "By site, the lowest vibration's kinetic energy is 88% Fe2."], "on_the_method": {"caveats": ["In RPBE, whose gaps are usually too narrow, the least direct gap is only 0.47 eV, so the index and the figures that follow from it may be too large.", "The static permittivity is too unsure to count as a result. A vibration at Γ is imaginary, at 53i cm⁻¹, so in RPBE the crystal would distort, unless zero-point motion or heat holds it.", "Other imaginary ones lie at 40i cm⁻¹."]}}, "run_times": {"this_calculation": ["Our DFT code, RPBE DFPT Γ-point phonons, permittivity and Born charges with their ground state (64 atoms, 98 k-points, spin-polarised): 7.2 h on 32 vCPUs (AMD EPYC)."]}}